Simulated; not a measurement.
{"formula": "Sr2PdAu3", "space_group": "Pmm2", "property": "optical response and colour of a metal", "method": {"name": "r²SCAN", "program": "dft", "known_error": "In our tests on 21 metals, its reflectance near 633 nm missed the measured one by 4 percentage points in the median, but by 19 to 28 in copper, TiN and AuAl₂, and in an earlier test by 38 in VN."}, "notes": ["The spectrum is that of independent particles, without local fields or spin–orbit coupling. The free electrons' damping isn't calculated, but taken as 0.1 eV. The transitions between bands are smeared by 0.1 eV, and their lifetimes, which would smooth peaks and dips, are left out.", "A reflectance is a flat surface's at normal incidence, and the colour is that of its mirror reflection in daylight. They and ε are means over polarisations. The film is free-standing and has that mean ε, and the sunlight is AM1.5G. The sphere is far smaller than the wavelength, and a value for a range is a mean over photon energy. The dip is the lowest clear local minimum from 390 to 750 nm, and its place is only rough.", "r²SCAN puts the filled d bands of Au too high, so any transitions from them begin too low, in a true metal by some tenths of an eV.", "The lowest plasmon is taken as the first energy at which ε₁ rises through zero with an ε₂ under 2, or under 5 if that zero is sharp. The strongest peak of energy loss can lie far higher."], "values": {"unscreened_plasma_energy_of_free_electrons_eV": 4.56, "least_unscreened_plasma_energy_over_polarisations_eV": 3.71, "polarisation_of_plasmon_and_onset": "along b", "lowest_plasmon_eV": 6.87, "interband_onset_eV": null, "reflectance_percent": {"450 nm": 37, "550 nm": 41, "633 nm": 41, "650 nm": 41}, "permittivity_at_633_nm": {"ε1": 0.73, "ε2": 9.2}, "dip_in_reflectance": {"wavelength_nm": 460, "reflectance_percent": 37}, "interband_ε2": {"0.5 eV": 26, "0.75 eV": 10, "1 eV": 7.2, "1.25 eV": 8.8, "1.5 eV": 12, "2 eV": 8.8, "3 eV": 10, "5 eV": 4.4}, "colour_CIELAB": {"L*": 70, "a*": -1, "b*": 4, "C*": 4}, "sunlight_absorbed_by_an_opaque_piece_percent": 51, "daylight_through_a_10_nm_film_percent": 43, "width_of_hyperbolic_range_eV": 0.0, "absorption_of_a_small_sphere_in_water_um2_per_um3": {"400 to 700 nm": 20, "700 to 1350 nm": 12}, "mean_interband_ε2_from_800_to_2500_nm": 11}, "structure": {"cell": {"a": 3.973, "b": 4.665, "c": 8.113}, "sites": [["Sr", "1a", 0, 0, 0], ["Sr", "1b", 0, 0.5, 0.4857], ["Pd", "1c", 0.5, 0, 0.3229], ["Au", "1c", 0.5, 0, 0.6512], ["Au", "1d", 0.5, 0.5, 0.1641], ["Au", "1d", 0.5, 0.5, 0.8269]], "relaxed_in": "r²SCAN", "starting_structure": "a calculated one from the Alexandria database"}, "ground_state": {"method": "r²SCAN", "program": "dft", "energy_above_hull_meV_per_atom": 25, "magnetic_order": "none"}, "notes_on_the_results": {"notes": ["The free electrons' plasma energy is 4.56 eV (3.7 along a, 5.2 along b and 4.6 along c). The plasmon is given for light polarised along b, where the crystal conducts best. That polarisation's ε₁ first rises through zero at 1.35 eV, but with an ε₂ of 12 that is too damped to count as a plasmon. The lowest zero that is sharp, or has little loss, is the plasmon at 6.87 eV. By axis, the lowest plasmons are: none under 8 eV (a zero at 1.24 eV is too damped) along a, 6.87 eV (a zero at 1.35 eV is too damped) along b and 7.17 eV (a zero at 2.40 eV is too damped) along c.", "Up to 8 eV, the mean ε₂ of the transitions between bands has a local peak of 12 at 1.5 eV. For light polarised along b, the ε₂ of the transitions between bands is already over 1 at 0.3 eV, the lowest energy that is looked at, so no onset is given. A clear window, in which it stays under 1 just above the plasmon, is looked for only where the plasmon lies under 5 eV.", "At 633 nm, by axis, ε is 6.9 + 3.4i along a, −1.5 + 13i along b and −3.2 + 11i along c. Depending on the polarisation, it reflects 23% along a, 49% along b and 51% along c, a contrast of 28 points.", "Between 0.5 and 5 eV, a small sphere of it in water absorbs with its most prominent peak at 1.10 eV, where its cross-section for each volume is 17 μm² per μm³ and ε is −2.9 + 3.1i for the polarisation that absorbs most. By 5 eV that cross-section has risen further, to 91. The sphere's plasmon needs ε₁ near −3.5 and a small ε₂.", "From 2.89 eV to 6.69 eV, ε₁ is negative for one polarisation and positive for another, and that is the widest of several such stretches. But to count as hyperbolic it has to be larger in size than ε₂ in both, and no such range is 0.05 eV wide. Within that stretch it comes nearest at 3.95 eV, where ε is 3.0 + 7.2i along a, −2.2 + 7.2i along b and −2.9 + 6.9i along c."]}, "run_times": {"this_property": ["r²SCAN single point with independent-particle optics (6 atoms, 392 k-points, 196-point k-mesh for the optics, 107 bands, k·p interpolation between the k-points): 1.8 min on 4 vCPUs (AMD EPYC)."]}}